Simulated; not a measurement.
{"fragment": "cyclo[C(CHCH3)CHCHCHCH]", "formula": "C7H8", "face": "IrSi(011)", "about": "Part of a network of reactions for the thermal atomic layer deposition of IrSi on itself. The slab was cut from the crystal at rev-vdW-DF2's lattice (a = 5.556, b = 3.295, c = 6.265 Å), and is 7.4 Å thick, with its lowest 50% of atoms held and Si outermost. In rev-vdW-DF2 it had the lowest surface energy, by only 1 to 3%, of 38 endings of 9 low-index faces that aren't polar, each in its smallest cell, at chemical potentials midway between those of the film's equilibria with its two neighbouring solids. In rev-vdW-DF2's tests of this slab with Cl, CO and an adatom, a finer k-mesh than the energies' moved an energy of adsorption by up to 0.03 eV (1.6%), and more held layers by 0.07 eV (4.1%), where the percentages are of those energies' mean size.", "method": "Plane-wave PAW DFT. rev-vdW-DF2 made the structures and vibrations, from starts that learned potentials proposed, and r²SCAN+rVV10, optB88-vdW and RPBE are single points on those structures. optB88-vdW is close kin to rev-vdW-DF2, so their agreement shows little, and RPBE has no dispersion, so it binds large fragments too weakly. A star marks what is adsorbed. Each fragment is alone in its cell on a clean face, where a film that grows is crowded and rough. Energies are electronic, with no zero-point energy unless they say so. The slab is Ir48Si48, with its lowest 48 atoms held, in a cell of 1.57 nm² by 25 Å, with a dipole correction. Its k-mesh is 2×2 shifted for structures and 2×2 shifted for energies, which are extrapolated from a Gaussian smearing of 0.2 eV. Each energy had a search for lower electronic states. rev-vdW-DF2's also tested for a magnet, and the other methods have spin only where it found one. Free molecules and solids were relaxed in rev-vdW-DF2 too, in cells and meshes of their own, and each method has one cutoff for them and the slab. Atoms count as bonded within 1.22 times the sum of their covalent radii plus 0.1 Å, and hollows of different stacking aren't told apart. Wavenumbers are with the slab held still, so by the reduced mass the stretch of a bond to one of its atoms is too low, by up to about half where that atom is much the lighter.", "search": "The learned potential PET-MAD relaxed 112 starts, which were made by docking it at random sites. It then tried 96 changes to the lowest. Another learned potential relaxed 144 more starts. DFT relaxed 5 of the proposed structures.", "known_errors": ["Against 9 binding energies of H, O and small molecules on Ru, Rh and Ir, derived from measurements, the mean absolute error was 0.33 eV (29% of the mean size) in rev-vdW-DF2, 0.49 (43%) in r²SCAN+rVV10, 0.33 (29%) in optB88-vdW and 0.29 (25%) in RPBE. In rev-vdW-DF2, all of them were too strong. RPBE's error is mostly that of NH₃ and two alkanes, which it binds too weakly or not at all. In rev-vdW-DF2, 7 differences between them of over 0.2 eV (0.61 on average) were 25% off, and 100% had the right sign. So rev-vdW-DF2 missed our pass mark (0.2 eV and 25%, with differences under 50% off and 85% right in sign). Trends between faces are barely tested. No measured case had a halogen, a precursor or a large ligand, or was on Mo or a compound.", "A random 75 early fragments were searched again, about three times as hard and from another seed. In rev-vdW-DF2 that found a state over 0.1 eV lower (3% of a mean formation energy) in 6 of them, by at most 0.8 eV. The larger ones among them had had about 50 to 65 starts on PET-MAD, where later ones have 112."], "first_starts_that_became_something_else_on_PET-MAD": {"cyclo[C(CHCH3)CCHCHCH]* + H*": 1}, "adsorption_energy_eV": {"reaction": "cyclo[C(CHCH3)CHCHCHCH](g) → cyclo[C(CHCH3)CHCHCHCH]*", "rev-vdW-DF2": -2.26, "r²SCAN+rVV10": -2.66, "optB88-vdW": -2.18, "RPBE": -0.73, "range": "1.93 eV, 99% of their mean size (0.48 eV without RPBE)", "signs": "agree"}, "formation_energy_eV": {"reaction": "7 CH4(g) → cyclo[C(CHCH3)CHCHCHCH]* + 10 H2(g)", "rev-vdW-DF2": 6.02, "r²SCAN+rVV10": 6.68, "optB88-vdW": 6.04, "RPBE": 8.3, "range": "2.28 eV, 34% of their mean size (0.66 eV without RPBE)", "signs": "agree"}, "desorption": {"about": "Whole, by detailed balance with an ideal gas, assuming that every collision sticks with no barrier, on 15 sites a nm². It may react sooner. The adsorbate's atoms vibrate harmonically on a rigid slab, with imaginary modes and those under 50 cm⁻¹ raised to that, which understates the entropy of what is loosely bound.", "°C": [200, 300, 400], "rev-vdW-DF2_zero_point_change_on_adsorbing_eV": 0.05, "free_energy_of_adsorption_at_10_Pa_eV": {"rev-vdW-DF2": [-0.75, -0.45, -0.14], "r²SCAN+rVV10": [-1.16, -0.85, -0.55], "optB88-vdW": [-0.67, -0.37, -0.06]}, "log10_rate_constant_per_s": {"rev-vdW-DF2": [-4.1, 0.0, 2.8], "r²SCAN+rVV10": [-8.4, -3.6, -0.3], "optB88-vdW": [-3.3, 0.7, 3.4], "range": [5.1, 4.3, 3.7]}, "unbound_at_this_structure_or_too_weakly_bound_for_a_rate_in": ["RPBE"]}, "in_rev-vdW-DF2": {"bonded": "C to 1 Si (×2); C to 1 Ir", "bonds_to_the_slab_Å": {"C5–Si(s)": [1.95], "C8–Ir(s)": [2.41], "C12–Si(s)": [1.96]}, "own_bonds_Å": {"C1–C5": 1.52, "C5–C7": 1.48, "C7–C8": 1.47, "C8–C10": 1.41, "C10–C12": 1.49, "C7–C14": 1.37, "C12–C14": 1.47}, "bader_charge_e": -1.08, "bader_charges_e": {"C1": 0.03, "C5": -0.54, "C7": -0.03, "C8": -0.09, "C10": -0.1, "C12": -0.53, "C14": -0.05}, "work_function_eV": {"clean": 4.95, "with_it": 4.62}, "d_band_centre_of_the_bonded_atoms_when_clean_eV": -2.08, "largest_move_of_a_slab_atom_Å": 0.24, "wavenumbers_cm-1": "84 92 110 205 212 230 240 281 337 442 507 616 627 663 782 795 817 858 873 908 937 942 988 1009 1037 1058 1083 1162 1212 1242 1294 1341 1358 1380 1437 1439 1520 2920 2923 2983 2995 3044 3076 3088 3118", "poses_and_their_eV_above_it_on_the_structures_mesh": [["C to 1 Si (×2); C to 1 Ir", 0.0], ["C to 1 Si (×2)", 0.05], ["C to 1 Si (×2); C to 1 Ir (×2)", 0.11]], "structure_Å": "C1 0.00 0.00 2.67; H2 -0.94 -0.41 2.26; H3 -0.05 -0.06 3.77; H4 0.04 1.06 2.38; C5 1.21 -0.75 2.13; H6 2.16 -0.27 2.44; C7 1.25 -2.22 2.35; C8 2.37 -2.98 1.80; H9 3.41 -2.65 1.81; C10 1.96 -4.32 1.67; H11 2.60 -5.19 1.56; C12 0.53 -4.42 2.08; H13 0.20 -5.33 2.59; C14 0.20 -3.07 2.57; H15 -0.80 -2.78 2.88; Si(s) 1.32 -0.89 0.19; Ir(s) 2.05 -3.19 -0.58; Si(s) 0.00 -4.42 0.19"}, "run_times": ["a search for a fragment's poses with the learned potential PET-MAD (111 atoms): 788 s on 16 vCPUs (Intel Xeon).", "relaxations with a learned potential, and not DFT (111 atoms): 28 s on one shared H100.", "rev-vdW-DF2 relaxation of a slab, 6 runs (96 to 111 atoms): 55 to 775 s each on 16 vCPUs (AMD EPYC, Intel Xeon).", "rev-vdW-DF2 single point on a slab, with a search for lower electronic states, 4 runs (96 to 111 atoms): 29 to 1,139 s each on 16 vCPUs (AMD EPYC, Intel Xeon).", "r²SCAN+rVV10 single point on a slab, with a search for lower electronic states, 2 runs (96 to 111 atoms): 116 to 153 s each on 16 vCPUs (AMD EPYC).", "optB88-vdW single point on a slab, with a search for lower electronic states, 2 runs (96 to 111 atoms): 31 to 43 s each on 16 vCPUs (AMD EPYC).", "RPBE single point on a slab, with a search for lower electronic states, 2 runs (96 to 111 atoms): 21 to 30 s each on 16 vCPUs (AMD EPYC).", "rev-vdW-DF2 force constants of an adsorbate by finite differences in the DFT code, 3 runs (111 atoms): 571 to 1,071 s each on 16 vCPUs (AMD EPYC, Intel Xeon)."]}